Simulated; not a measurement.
{"material": "amorphous Si₅₈Al₁₇Ge₁₃Y₁₂ oxide", "family": "silicate glasses and oxynitrides", "design": {"base": "Si", "second": "Y", "second_percent": 12, "third": "Al", "third_percent": 17, "fourth": "Ge", "fourth_percent": 13, "nitrogen": 0}, "nominal_atomic_percent": {"Al": 5.95, "Ge": 4.55, "O": 64.97, "Si": 20.32, "Y": 4.2}, "method": "One cell of this glass, which learned potentials quenched from the melt and DFT then relaxed. One cell's values scatter about the glass's. Springs kept the hot anions from pairing. So fast a quench leaves more disorder than a real glass has, and the composition may really crystallise or unmix. VASP then calculated the cells in r²SCAN+rVV10 at one k-point, without spin. A cell counts as relaxed if no force is over 0.15 eV/Å. A learned potential proposes how the ions follow a strain or a field, and directions in which it slides are pinned. That can leave one cell's modulus a fifth too high. The moduli are Voigt's averages, an upper bound. Neighbours are counted within 1.32 times the cation's usual distance to its three nearest anions, and their means are over the cations. The mean bond length averages each kind of bond's median. The formation energy is from the elements' crystals and molecules, whose runs had their own cutoff and k-meshes, with no correction. The electrons' responses are plain r²SCAN's. The spectrum is of independent electrons on a finer mesh, with the empty bands raised by HSE06's shift. Tauc's line is fitted where α is 30,000 to 200,000 per cm, and no gap is given where it ends well below the cells' lowest transitions. The index is at 633 nm, from ε∞ in a finite field, with that spectrum's dispersion.", "check_against_measurements": {"summary": "Against measurements on dense films and bulk glasses of oxides and oxynitrides, this method's mean error, and its root-mean-square error in a change, were: density 1% low and 5% (45 cases); Young's modulus 18% low and 21% (29 cases); index 1% high and 3% (34 cases); dielectric constant κ 3% low and 37% (76 cases); Tauc gap 13% low and 23% (31 cases, and 1 with no value). Over amorphous materials of all sorts, they were 1% high and 2% for 50 bond lengths, and 1% high and 13% for 53 coordination numbers. No formation energy or thermal conductivity was compared.", "properties": {"density": {"bar": "met", "least_change_taken_as_resolved": "12%"}, "Young's modulus": {"bar": "missed, with an error in a change of 21% (23% among films), against a bar of 11% and 64% for predicting no change", "least_change_taken_as_resolved": "26%"}, "refractive index": {"bar": "missed, with an error in a change of 4.1% among films, against a bar of 3.5% and 19% for predicting no change", "least_change_taken_as_resolved": "7%"}, "dielectric constant κ": {"bar": "missed, with an error in a change of 37% (45% among films), against a bar of 15% and 90% for predicting no change", "least_change_taken_as_resolved": "45%"}, "Tauc gap": {"bar": "missed, with an error in a change of 23%, against a bar of 9% and 39% for predicting no change", "least_change_taken_as_resolved": "26%"}, "mean bond length": {"bar": "missed, with an error in a change of 2.7% among films, against a bar of 2% and 22% for predicting no change", "least_change_taken_as_resolved": "4%"}, "mean coordination number": {"bar": "missed, with an error in a change of 13% (15% among films), against a bar of 10% and 69% for predicting no change", "least_change_taken_as_resolved": "17%"}}}, "atoms_in_the_cell": {"Al": 6, "Ge": 4, "O": 63, "Si": 20, "Y": 4}, "density_g_per_cm3": 2.856, "youngs_modulus_gpa": 80.418, "mean_coordination": 4.324, "mean_bond_length_angstrom": 1.799, "formation_energy_ev_per_atom": -2.916, "static_dielectric_constant": 5.609, "refractive_index": 1.572, "tauc_gap_ev": 5.865, "bulk_modulus_gpa": 48.244, "shear_modulus_gpa": 32.899, "electronic_dielectric_constant": 2.435, "hse06_gap_between_levels_at_gamma_ev": 5.017, "failures": [], "structure_from_the_learned_potential": {"cubic_cell_side_angstrom": 11.198, "positions_angstrom": {"Al": [[5.322, 7.943, 7.254], [2.328, 6.598, 3.992], [0.986, 3.96, 10.972], [7.236, 1.448, 5.428], [2.705, 0.194, 9.574], [9.474, 3.063, 3.966]], "Ge": [[10.953, 5.524, 2.418], [0.827, 1.104, 3.92], [6.41, 3.64, 0.404], [2.36, 8.584, 6.026]], "O": [[1.826, 0.811, 2.513], [1.897, 8.226, 4.395], [1.767, 1.229, 5.403], [0.95, 8.004, 6.963], [0.179, 10.768, 6.736], [5.1, 4.682, 0.06], [9.801, 7.826, 8.125], [2.476, 1.092, 11.055], [6.778, 7.545, 6.16], [1.866, 0.874, 8.189], [1.53, 3.137, 1.203], [4.424, 3.991, 3.756], [10.449, 4.77, 7.739], [1.157, 7.847, 0.491], [0.314, 3.281, 9.571], [10.547, 2.272, 7.178], [1.443, 5.427, 2.881], [5.634, 6.271, 7.954], [9.294, 0.849, 8.811], [6.27, 0.115, 4.53], [2.476, 4.886, 10.717], [9.518, 4.269, 2.472], [11.068, 2.5, 3.681], [2.278, 9.751, 10.098], [2.697, 10.237, 6.437], [7.008, 10.842, 8.749], [4.334, 0.144, 8.928], [7.614, 6.109, 2.821], [10.885, 10.95, 4.127], [3.858, 2.344, 1.79], [8.061, 2.075, 4.0], [5.725, 2.459, 5.283], [6.397, 0.117, 2.051], [6.112, 5.091, 5.513], [3.883, 7.87, 6.365], [9.441, 4.228, 5.23], [3.388, 8.897, 1.229], [8.093, 0.338, 11.115], [5.316, 8.839, 8.764], [7.786, 2.131, 6.965], [5.702, 10.441, 10.919], [2.29, 5.686, 5.479], [10.269, 6.966, 2.937], [9.9, 8.979, 5.66], [9.043, 0.291, 6.073], [9.874, 7.385, 10.76], [3.292, 7.299, 10.236], [3.967, 3.953, 6.474], [10.01, 6.586, 5.89], [7.82, 9.393, 3.44], [1.524, 3.709, 7.184], [6.826, 3.615, 2.183], [5.547, 7.464, 1.066], [6.113, 1.941, 0.15], [7.863, 4.718, 0.322], [3.723, 6.778, 2.841], [8.062, 5.389, 7.212], [2.908, 5.684, 8.122], [0.838, 6.44, 9.541], [5.182, 9.174, 3.141], [0.004, 5.382, 0.583], [7.593, 7.495, 9.62], [9.194, 9.645, 9.782]], "Si": [[2.425, 6.056, 9.58], [6.578, 0.381, 0.452], [5.019, 3.925, 5.272], [10.572, 7.881, 6.734], [9.494, 5.139, 6.516], [2.63, 4.801, 6.761], [2.413, 1.734, 1.298], [0.157, 3.442, 7.979], [7.978, 4.838, 1.998], [9.046, 8.066, 9.535], [6.668, 5.993, 6.728], [5.524, 10.376, 9.269], [1.669, 0.262, 6.737], [0.14, 6.855, 10.939], [8.388, 11.0, 9.605], [4.509, 8.072, 2.109], [9.173, 1.438, 7.323], [10.3, 10.56, 5.571], [2.526, 8.574, 11.11], [6.459, 10.186, 3.355]], "Y": [[5.575, 2.009, 3.162], [3.438, 4.591, 1.8], [5.739, 6.84, 10.257], [8.515, 7.545, 4.153]]}}, "structure_relaxed_by_dft": {"cubic_cell_side_angstrom": 11.14, "positions_angstrom": {"Al": [[5.292, 7.901, 7.174], [2.27, 6.556, 3.986], [0.973, 3.927, 10.931], [7.19, 1.426, 5.423], [2.713, 0.223, 9.512], [9.394, 3.032, 3.917]], "Ge": [[10.89, 5.457, 2.41], [0.807, 1.099, 3.894], [6.369, 3.575, 0.322], [2.342, 8.546, 5.99]], "O": [[1.815, 0.784, 2.498], [1.814, 8.186, 4.375], [1.759, 1.235, 5.367], [0.946, 7.985, 6.966], [0.176, 10.727, 6.711], [5.059, 4.632, 0.007], [9.723, 7.672, 8.08], [2.476, 1.104, 10.99], [6.765, 7.516, 6.108], [1.856, 0.91, 8.149], [1.533, 3.126, 1.223], [4.415, 3.985, 3.743], [10.454, 4.736, 7.662], [1.137, 7.835, 0.502], [0.285, 3.236, 9.544], [10.508, 2.246, 7.128], [1.438, 5.374, 2.869], [5.623, 6.245, 7.901], [9.186, 0.977, 8.848], [6.236, 0.083, 4.557], [2.451, 4.863, 10.66], [9.441, 4.215, 2.42], [11.006, 2.509, 3.655], [2.3, 9.722, 10.038], [2.7, 10.192, 6.422], [7.0, 10.758, 8.729], [4.344, 0.21, 8.866], [7.565, 6.082, 2.75], [10.774, 10.915, 4.12], [3.866, 2.324, 1.778], [7.987, 2.041, 3.966], [5.678, 2.428, 5.274], [6.322, 0.081, 2.061], [6.154, 5.047, 5.468], [3.874, 7.804, 6.249], [9.359, 4.204, 5.17], [3.373, 8.874, 1.256], [8.069, 0.169, 11.131], [5.227, 8.815, 8.659], [7.735, 2.193, 6.928], [5.632, 10.333, 10.86], [2.212, 5.638, 5.465], [10.234, 6.928, 2.898], [9.817, 8.936, 5.674], [8.95, 0.292, 6.105], [9.785, 7.368, 10.731], [3.278, 7.275, 10.215], [3.996, 3.997, 6.47], [10.0, 6.539, 5.816], [7.81, 9.358, 3.417], [1.582, 3.646, 7.2], [6.762, 3.591, 2.115], [5.488, 7.369, 1.078], [6.139, 1.865, 0.087], [7.814, 4.679, 0.249], [3.672, 6.735, 2.857], [8.064, 5.376, 7.197], [2.892, 5.71, 8.081], [0.816, 6.441, 9.497], [5.164, 9.079, 3.174], [11.131, 5.352, 0.574], [7.506, 7.631, 9.601], [9.301, 9.641, 9.585]], "Si": [[2.398, 6.047, 9.543], [6.535, 0.303, 0.463], [5.02, 3.914, 5.25], [10.517, 7.821, 6.707], [9.475, 5.105, 6.459], [2.625, 4.787, 6.747], [2.415, 1.723, 1.298], [0.188, 3.395, 7.949], [7.918, 4.805, 1.928], [9.008, 8.057, 9.476], [6.672, 5.965, 6.688], [5.488, 10.323, 9.203], [1.668, 0.278, 6.706], [0.116, 6.839, 10.9], [8.385, 10.939, 9.576], [4.47, 8.009, 2.128], [9.102, 1.479, 7.322], [10.212, 10.515, 5.574], [2.514, 8.557, 11.073], [6.422, 10.112, 3.372]], "Y": [[5.571, 1.991, 3.151], [3.456, 4.581, 1.793], [5.702, 6.803, 10.203], [8.487, 7.497, 4.093]]}}, "run_times": ["melt and quench on the learned potential PET-MAD-S 1.6 (with VASP's single points, to correct its pressure), 6 runs (97 to 100 atoms): 5,513 to 13,666 s each on 4 vCPUs (AMD EPYC).", "r²SCAN+rVV10 relaxation in VASP, 6 runs (97 to 100 atoms): 513 to 1,332 s each on 16 vCPUs (AMD EPYC, Intel Xeon).", "r²SCAN response to a field in VASP, 4 runs (97 to 100 atoms): 961 to 1,974 s each on 16 vCPUs (AMD EPYC, Intel Xeon).", "r²SCAN+rVV10 force constants in VASP, 4 runs (97 to 100 atoms): 909 to 1,380 s each on 16 vCPUs (AMD EPYC, Intel Xeon).", "r²SCAN+rVV10 elastic constants in VASP, 6 runs (97 to 100 atoms): 1,194 to 2,315 s each on 16 vCPUs (AMD EPYC, Intel Xeon).", "HSE06 levels in VASP, 4 runs (97 to 100 atoms): 211 to 485 s each on 16 vCPUs (AMD EPYC).", "r²SCAN optical spectrum in VASP, 4 runs (97 to 100 atoms): 515 to 748 s each on 16 vCPUs (AMD EPYC, Intel Xeon).", "r²SCAN response to a field in VASP (again, by damped steps, as the Born charges had missed their sum rule) (100 atoms): 3,288 s on 16 vCPUs (AMD EPYC)."]}